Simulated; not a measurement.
{"formula": "Gd2MgTiO6", "space_group": "P2_1/c", "property": "Bader charges", "method": {"name": "r²SCAN, with Bader's analysis of the density", "program": "our DFT code", "known_error": "In our tests on over 100 crystals, our DFT code's and VASP's mean charges of an element differed by 0.01 e in the median, and by about 0.3 e at most, in perchlorates, where our DFT code's match a calculation with all the electrons."}, "notes": ["A Bader charge is not an oxidation state: in a salt it's usually smaller, and in an alloy it also counts how the atoms share the space.", "Our own script averages the atoms' charges, and gives any maximum of the density on a bond between two like atoms of a non-metal or metalloid to those atoms.", "The remaining notes are on the crystal's structure and ground state.", "In a wide-gap oxide of Ti, V, Nb, Ta, Mo or W, the gap in r²SCAN is typically 0 to 15% below the measured edge of absorption, by our tests.", "r²SCAN can choose the wrong magnetic order, or give one to a crystal that really has none."], "values": {"mean_charges_e": {"Gd": 2.16, "Mg": 1.75, "Ti": 2.32, "O": -1.4}, "mean_basin_volumes_Å3": {"Gd": 14.0, "Mg": 4.4, "Ti": 6.7, "O": 12.7}}, "structure": {"cell": {"a": 5.354, "b": 5.606, "c": 9.35, "beta": 124.75}, "sites": [["Gd", "4e", 0.2332, 0.0617, 0.7487], ["Mg", "2a", 0, 0, 0], ["Ti", "2d", 0.5, 0, 0.5], ["O", "4e", 0.1529, 0.1915, 0.4482], ["O", "4e", 0.2543, 0.707, 0.4436], ["O", "4e", 0.3605, 0.0359, 0.2566]], "relaxed_in": "r²SCAN", "starting_structure": "a calculated one from the Open Quantum Materials Database"}, "ground_state": {"method": "r²SCAN", "program": "our DFT code", "energy_above_hull_meV_per_atom": 0, "magnetic_order": "antiferromagnetic"}, "run_times": {"this_property": ["Our DFT code, r²SCAN single point with Bader charges (20 atoms, 180 k-points, spin-polarised): 81 s on 16 vCPUs (Intel Xeon)."]}}